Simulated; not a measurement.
{"material": "Ta on AlGaN₂(10-10)", "family": "contacts to nitride semiconductors", "design": {"semiconductor": "AlGaN2", "face": "(10-10)", "contact": "Ta"}, "name": "Ta on AlGaN₂(10-10)", "semiconductor": "AlGaN2", "semiconductor_face": "(10-10)", "contact": "Ta", "contact_structure": "bcc", "contact_space_group": "Im-3m", "spin": "none, so any magnetic order is left out", "terminating_element": null, "segregated_element": null, "method": "Periodic cells of alternating semiconductor and contact, each with two interfaces and its own orientation of the contact, which takes the strain. The learned potential PET-MAD chose each cell's endings and arrangement. Our DFT code then relaxed all but the semiconductor's middle in r²SCAN (PAW, 480 eV). A barrier joins r²SCAN's Fermi level to the bulk's HSE06 band edges through the electrostatic potential in that middle, with spin–orbit coupling in the valence edge. It is the named face's, and the interface energy is the mean of that face's and the opposite one's. The interface energy is against the bulk semiconductor and the strained contact, whose strain energy is the learned potential's, at the chemical potentials given, and against the pure element for any added atoms. A relaxation has settled once its forces are under 0.12 eV/Å and the next step promises under 0.03 eV, or once they are under 0.35 eV/Å and two steps have gained under 0.03 eV.", "check_against_measurements": {"summary": "This method failed its comparison with measurements on such contacts. Against published electron barriers of 13 contacts on GaN and AlN, it was 1.16 eV off (root mean square), though studies of n-type and p-type layers differ by more than that among themselves. Within one study, the difference between two contacts was 1.00 eV off, which is worse than the 0.42 eV of predicting none. AlGaN₂, BN, most compounds and interface energies are unchecked. That comparison came before the search was made to favour stoichiometric faces, and a rerun of most of its cases was still worse than predicting none. The calculated gaps of GaN and AlN are 3.15 and 5.61 eV, against a measured 3.43 (Liu et al., MRS Proceedings) and 6.02 (Physical Review B 82, 075208, 2010). So these values are this method's, and aren't known to be a real contact's.", "properties": {}}, "notes": ["this face is nonpolar, but the ordered crystal's two sides differ, so the barrier is one side's, and is rough, as the potential's slope in the semiconductor's middle is followed in a straight line to the face", "every interface is clean and at 0 K; the search lets the outer 3 to 4 Å of each crystal mix, which for a reactive metal can take up most or all of the contact, as that may be only 11 Å thick", "the search is short and can miss the lowest arrangement, and the barriers have no image lowering or band bending", "the k-mesh is shifted to leave out the zone's centre, so states at a band's very edge aren't sampled; a negative barrier means that the Fermi level lies in the band, and its size is rough", "VASP supplied the band edges' small steps from the k-mesh to the true extrema, and the spin–orbit shift", "AlGaN₂ is an ordered crystal, which stands for the alloy with equal parts"], "caution": "Some of these results are doubtful; see the notes after them.", "electron_barrier_eV": 1.42, "hole_barrier_eV": 2.76, "hse06_band_gap_eV": 4.18, "interface_energy_J_per_m2": 0.44, "values_are": "means over the cells", "cells_without_a_result": 0, "barrier_standard_error_eV": 0.14, "barrier_standard_error_is": "from the 0.27 eV by which such a contact's cells usually scatter", "chemical_potentials_against_the_elements_eV": {"Al": -1.51, "Ga": -1.51, "N": -0.76, "Ta": 0.0}, "cells": [{"contact_face": "(310)", "contact_strains_percent": [-2.5, -4.8], "area_angstrom2": 64.1, "formula": "Al37Ga37N81Ta47", "electron_barrier_eV": 1.55, "hole_barrier_eV": 2.63, "interface_energy_J_per_m2": 0.3, "rough_electron_barrier_at_the_opposite_face_eV": 1.38, "k_mesh": [4, 4, 1], "largest_force_eV_per_angstrom": 0.098, "relaxation_settled": true, "thickest_mixed_layer_angstrom": 0.7, "contact_atoms": 47, "contact_atoms_over_3.6_angstrom_from_the_semiconductors": 25, "structure_from_the_learned_potential": {"lattice_angstrom": [[6.291, 0.0, 0.0], [0.0, 10.195, 0.0], [-2.055, 1.129, 39.195]], "species": ["Ta", "Ta", "Ta", "Ta", "Ta", "Ta", "Ta", "Ta", "Ta", "Ta", "Ta", "Ta", "N", "N", "Ta", "Ta", "Ta", "Ta", "N", "Ga", "N", "N", "N", "N", "Al", "N", "N", "Al", "Al", "Al", "Ga", "Ga", "Ga", "Ga", "N", "N", "N", "N", "N", "N", "N", "N", "Al", "Al", "Al", "Al", "N", "N", "N", "N", "Ga", "Ga", "Ga", "Ga", "Al", "N", "Al", "N", "Al", "N", "Al", "N", "Ga", "N", "Ga", "N", "Ga", "N", "Ga", "N", "Al", "N", "Al", "N", "Al", "N", "Al", "N", "Ga", "N", "Ga", "N", "Ga", "N", "Ga", "N", "Al", "N", "Al", "N", "Al", "N", "Al", "N", "Ga", "N", "Ga", "N", "Ga", "N", "Ga", "N", "Al", "N", "Al", "N", "Al", "N", "Al", "N", "Ga", "N", "Ga", "N", "Ga", "N", "Ga", "N", "Al", "N", "Al", "N", "Al", "N", "Al", "N", "Ga", "N", "Ga", "N", "Ga", "N", "Ga", "N", "Al", "Al", "Al", "Al", "N", "N", "N", "N", "N", "N", "N", "N", "Ga", "Ga", "Ga", "Ga", "Al", "Al", "Al", "Al", "N", "N", "N", "N", "N", "Ga", "N", "N", "N", "Ga", "Ga", "Ga", "Al", "N", "Ta", "Ta", "Ta", "N", "N", "N", "Ta", "Ta", "Ta", "Ta", "Ta", "Ta", "Ta", "Ta", "Ta", "Ta", "Ta", "Ta", "Ta", "Ta", "Ta", "Ta", "Ta", "Ta", "Ta", "Ta", "Ta", "Ta", "Ta", "Ta", "Ta", "Ta", "Ta", "Ta"], "cartesian_positions_angstrom": [[6.282, 6.114, -17.047], [3.139, 6.107, -16.978], [1.582, 1.09, -16.902], [4.702, 1.09, -16.903], [1.558, 8.128, -16.02], [4.719, 8.127, -16.019], [-0.006, 3.125, -15.752], [3.142, 3.15, -15.739], [6.285, 10.215, -14.74], [1.433, 5.361, -14.716], [4.848, 5.358, -14.708], [3.14, 10.215, -14.692], [1.595, 8.927, -13.989], [4.686, 8.928, -13.989], [3.142, 7.565, -13.547], [-0.004, 7.702, -13.397], [4.77, 2.264, -13.33], [1.492, 2.263, -13.339], [-0.001, 5.702, -13.242], [3.135, 4.319, -13.24], [3.136, 0.997, -12.92], [6.281, 0.908, -12.913], [-0.001, 3.186, -11.606], [3.143, 8.27, -11.482], [0.002, 5.077, -11.459], [-0.003, 8.321, -11.436], [3.148, 3.297, -11.398], [3.144, 10.196, -11.329], [-0.001, 10.224, -11.286], [3.148, 5.171, -11.022], [1.577, 7.667, -10.481], [4.71, 7.668, -10.48], [4.753, 2.527, -10.45], [1.543, 2.527, -10.454], [1.581, 0.562, -10.402], [4.707, 0.562, -10.402], [4.791, 5.7, -10.406], [1.504, 5.7, -10.407], [1.562, 3.215, -8.674], [4.73, 3.216, -8.671], [1.573, 8.301, -8.664], [4.716, 8.301, -8.663], [4.713, 10.19, -8.585], [1.577, 10.19, -8.586], [4.752, 5.11, -8.58], [1.54, 5.11, -8.581], [3.146, 5.67, -7.739], [-0.0, 0.576, -7.711], [3.145, 0.586, -7.708], [0.001, 5.685, -7.687], [3.145, 2.547, -7.729], [3.144, 7.641, -7.726], [6.29, 7.65, -7.723], [6.291, 2.534, -7.712], [3.146, 0.006, -5.884], [3.145, 8.305, -5.923], [3.146, 5.106, -5.892], [3.145, 3.213, -5.929], [0.001, 0.005, -5.882], [-0.0, 8.309, -5.919], [0.001, 5.105, -5.872], [-0.0, 3.212, -5.92], [1.573, 7.647, -4.994], [1.573, 5.681, -4.994], [1.573, 2.55, -4.994], [1.573, 0.584, -4.994], [4.718, 7.647, -4.994], [4.718, 5.681, -4.994], [4.718, 2.55, -4.994], [4.718, 0.584, -4.994], [4.718, 0.012, -3.178], [4.718, 8.314, -3.178], [4.718, 5.109, -3.178], [4.718, 3.217, -3.178], [1.573, 0.012, -3.178], [1.573, 8.314, -3.178], [1.573, 5.109, -3.178], [1.573, 3.217, -3.178], [3.145, 7.647, -2.27], [3.145, 5.681, -2.27], [3.145, 2.55, -2.27], [3.145, 0.584, -2.27], [0.0, 7.647, -2.27], [0.0, 5.681, -2.27], [0.0, 2.55, -2.27], [0.0, 0.584, -2.27], [0.0, 0.012, -0.454], [0.0, 8.314, -0.454], [0.0, 5.109, -0.454], [0.0, 3.217, -0.454], [3.145, 0.012, -0.454], [3.145, 8.314, -0.454], [3.145, 5.109, -0.454], [3.145, 3.217, -0.454], [4.718, 7.647, 0.454], [4.718, 5.681, 0.454], [4.718, 2.55, 0.454], [4.718, 0.584, 0.454], [1.573, 7.647, 0.454], [1.573, 5.681, 0.454], [1.573, 2.55, 0.454], [1.573, 0.584, 0.454], [1.573, 0.012, 2.27], [1.573, 8.314, 2.27], [1.573, 5.109, 2.27], [1.573, 3.217, 2.27], [4.718, 0.012, 2.27], [4.718, 8.314, 2.27], [4.718, 5.109, 2.27], [4.718, 3.217, 2.27], [0.0, 7.647, 3.178], [0.0, 5.681, 3.178], [0.0, 2.55, 3.178], [0.0, 0.584, 3.178], [3.145, 7.647, 3.178], [3.145, 5.681, 3.178], [3.145, 2.55, 3.178], [3.145, 0.584, 3.178], [3.145, 0.012, 4.994], [3.145, 8.314, 4.994], [3.145, 5.109, 4.994], [3.145, 3.217, 4.994], [0.0, 0.012, 4.994], [0.0, 8.314, 4.994], [0.0, 5.109, 4.994], [0.0, 3.217, 4.994], [1.573, 7.653, 5.905], [1.577, 5.689, 5.901], [1.572, 2.551, 5.888], [1.569, 0.586, 5.907], [4.716, 7.652, 5.903], [4.722, 5.686, 5.901], [4.72, 2.551, 5.893], [4.714, 0.587, 5.907], [4.743, 5.111, 7.696], [1.602, 5.121, 7.697], [1.551, 10.2, 7.704], [4.697, 10.203, 7.704], [1.578, 3.223, 7.714], [4.732, 3.213, 7.728], [4.7, 8.312, 7.74], [1.56, 8.309, 7.748], [0.028, 5.683, 8.603], [3.183, 5.693, 8.609], [6.266, 0.586, 8.617], [3.118, 0.582, 8.62], [3.141, 2.547, 8.592], [0.021, 2.546, 8.612], [6.271, 7.646, 8.64], [3.135, 7.651, 8.661], [0.102, 5.122, 10.382], [3.232, 5.135, 10.395], [6.225, 10.191, 10.4], [3.062, 10.192, 10.404], [3.149, 3.245, 10.41], [6.223, 8.318, 10.474], [0.052, 3.23, 10.465], [3.097, 8.318, 10.523], [1.67, 5.711, 11.245], [4.724, 2.606, 11.238], [4.65, 0.589, 11.292], [1.477, 0.609, 11.293], [4.838, 5.676, 11.32], [1.618, 2.645, 11.443], [1.483, 7.717, 11.469], [4.675, 7.753, 11.535], [1.97, 5.795, 13.083], [4.427, 2.657, 13.141], [5.331, 5.692, 13.292], [4.257, 0.62, 13.3], [1.338, 0.681, 13.323], [2.724, 9.406, 13.715], [3.516, 5.077, 13.843], [0.777, 4.456, 13.809], [2.65, 3.11, 14.189], [1.134, 8.154, 14.478], [5.87, 2.916, 14.468], [4.153, 8.089, 14.504], [5.831, 10.197, 15.563], [1.018, 5.237, 15.774], [2.705, 10.236, 15.791], [4.168, 5.072, 15.835], [4.233, 2.127, 16.717], [1.139, 2.096, 16.705], [5.758, 7.2, 16.744], [2.642, 7.236, 16.831], [1.06, 9.274, 17.844], [4.261, 9.265, 17.847], [5.833, 4.113, 17.891], [2.628, 4.169, 17.925], [5.815, 1.14, 18.932], [2.669, 1.133, 18.911], [4.232, 6.186, 18.99], [1.06, 6.211, 18.974], [4.236, 3.169, 20.095], [1.09, 3.171, 20.101], [2.647, 8.279, 20.042], [5.808, 8.285, 20.047], [2.647, 5.192, 21.208], [5.812, 5.19, 21.212], [1.088, 0.165, 21.119], [4.231, 0.169, 21.113]]}, "structure_relaxed_in_r2scan": {"lattice_angstrom": [[6.291, 0.0, 0.0], [0.0, 10.195, 0.0], [-2.226, 1.16, 39.282]], "species": ["Ta", "Ta", "Ta", "Ta", "Ta", "Ta", "Ta", "Ta", "Ta", "Ta", "Ta", "Ta", "N", "N", "Ta", "Ta", "Ta", "Ta", "N", "Ga", "N", "N", "N", "N", "Al", "N", "N", "Al", "Al", "Al", "Ga", "Ga", "Ga", "Ga", "N", "N", "N", "N", "N", "N", "N", "N", "Al", "Al", "Al", "Al", "N", "N", "N", "N", "Ga", "Ga", "Ga", "Ga", "Al", "N", "Al", "N", "Al", "N", "Al", "N", "Ga", "N", "Ga", "N", "Ga", "N", "Ga", "N", "Al", "N", "Al", "N", "Al", "N", "Al", "N", "Ga", "N", "Ga", "N", "Ga", "N", "Ga", "N", "Al", "N", "Al", "N", "Al", "N", "Al", "N", "Ga", "N", "Ga", "N", "Ga", "N", "Ga", "N", "Al", "N", "Al", "N", "Al", "N", "Al", "N", "Ga", "N", "Ga", "N", "Ga", "N", "Ga", "N", "Al", "N", "Al", "N", "Al", "N", "Al", "N", "Ga", "N", "Ga", "N", "Ga", "N", "Ga", "N", "Al", "Al", "Al", "Al", "N", "N", "N", "N", "N", "N", "N", "N", "Ga", "Ga", "Ga", "Ga", "Al", "Al", "Al", "Al", "N", "N", "N", "N", "N", "Ga", "N", "N", "N", "Ga", "Ga", "Ga", "Al", "N", "Ta", "Ta", "Ta", "N", "N", "N", "Ta", "Ta", "Ta", "Ta", "Ta", "Ta", "Ta", "Ta", "Ta", "Ta", "Ta", "Ta", "Ta", "Ta", "Ta", "Ta", "Ta", "Ta", "Ta", "Ta", "Ta", "Ta", "Ta", "Ta", "Ta", "Ta", "Ta", "Ta"], "cartesian_positions_angstrom": [[6.284, 5.997, -17.034], [3.139, 5.999, -16.974], [1.577, 1.021, -16.982], [4.714, 1.012, -16.978], [1.564, 7.984, -16.097], [4.722, 7.986, -16.095], [-0.002, 3.067, -15.896], [3.14, 3.048, -15.862], [6.29, 10.072, -14.87], [1.409, 5.199, -14.648], [4.878, 5.195, -14.646], [3.142, 10.084, -14.832], [1.586, 8.83, -14.036], [4.701, 8.832, -14.036], [3.142, 7.477, -13.645], [-0.002, 7.632, -13.384], [4.772, 2.032, -13.666], [1.507, 2.038, -13.672], [-0.003, 5.665, -13.154], [3.142, 4.051, -13.153], [3.14, 0.952, -13.009], [6.288, 0.839, -12.99], [0.001, 3.176, -11.453], [3.145, 8.25, -11.511], [0.0, 5.03, -11.379], [-0.001, 8.319, -11.448], [3.146, 3.338, -11.234], [3.144, 10.19, -11.374], [-0.0, 10.243, -11.323], [3.146, 5.188, -11.045], [1.582, 7.675, -10.495], [4.709, 7.676, -10.495], [4.749, 2.551, -10.476], [1.543, 2.551, -10.477], [1.587, 0.564, -10.423], [4.702, 0.564, -10.424], [4.78, 5.728, -10.385], [1.513, 5.727, -10.386], [1.56, 3.209, -8.632], [4.731, 3.209, -8.631], [1.574, 8.314, -8.659], [4.717, 8.314, -8.659], [4.711, 10.209, -8.617], [1.579, 10.209, -8.617], [4.745, 5.105, -8.587], [1.546, 5.105, -8.587], [3.146, 5.679, -7.716], [-0.0, 0.58, -7.713], [3.145, 0.588, -7.707], [0.0, 5.691, -7.68], [3.146, 2.552, -7.733], [3.145, 7.645, -7.738], [6.291, 7.653, -7.736], [6.291, 2.539, -7.714], [3.145, 0.01, -5.9], [3.145, 8.306, -5.916], [3.145, 5.104, -5.897], [3.145, 3.211, -5.908], [-0.0, 0.009, -5.9], [-0.0, 8.309, -5.913], [0.0, 5.105, -5.883], [0.0, 3.212, -5.899], [1.573, 7.647, -4.994], [1.573, 5.681, -4.994], [1.573, 2.55, -4.994], [1.573, 0.584, -4.994], [4.718, 7.647, -4.994], [4.718, 5.681, -4.994], [4.718, 2.55, -4.994], [4.718, 0.584, -4.994], [4.718, 0.012, -3.178], [4.718, 8.314, -3.178], [4.718, 5.109, -3.178], [4.718, 3.217, -3.178], [1.573, 0.012, -3.178], [1.573, 8.314, -3.178], [1.573, 5.109, -3.178], [1.573, 3.217, -3.178], [3.145, 7.647, -2.27], [3.145, 5.681, -2.27], [3.145, 2.55, -2.27], [3.145, 0.584, -2.27], [0.0, 7.647, -2.27], [0.0, 5.681, -2.27], [0.0, 2.55, -2.27], [0.0, 0.584, -2.27], [0.0, 0.012, -0.454], [0.0, 8.314, -0.454], [0.0, 5.109, -0.454], [0.0, 3.217, -0.454], [3.145, 0.012, -0.454], [3.145, 8.314, -0.454], [3.145, 5.109, -0.454], [3.145, 3.217, -0.454], [4.718, 7.647, 0.454], [4.718, 5.681, 0.454], [4.718, 2.55, 0.454], [4.718, 0.584, 0.454], [1.573, 7.647, 0.454], [1.573, 5.681, 0.454], [1.573, 2.55, 0.454], [1.573, 0.584, 0.454], [1.573, 0.012, 2.27], [1.573, 8.314, 2.27], [1.573, 5.109, 2.27], [1.573, 3.217, 2.27], [4.718, 0.012, 2.27], [4.718, 8.314, 2.27], [4.718, 5.109, 2.27], [4.718, 3.217, 2.27], [0.0, 7.647, 3.178], [0.0, 5.681, 3.178], [0.0, 2.55, 3.178], [0.0, 0.584, 3.178], [3.145, 7.647, 3.178], [3.145, 5.681, 3.178], [3.145, 2.55, 3.178], [3.145, 0.584, 3.178], [3.145, 0.012, 4.994], [3.145, 8.314, 4.994], [3.145, 5.109, 4.994], [3.145, 3.217, 4.994], [0.0, 0.012, 4.994], [0.0, 8.314, 4.994], [0.0, 5.109, 4.994], [0.0, 3.217, 4.994], [1.574, 7.653, 5.914], [1.578, 5.691, 5.892], [1.571, 2.552, 5.899], [1.569, 0.589, 5.898], [4.714, 7.649, 5.91], [4.722, 5.685, 5.896], [4.72, 2.552, 5.904], [4.714, 0.589, 5.896], [4.743, 5.117, 7.706], [1.608, 5.124, 7.701], [1.55, 10.207, 7.708], [4.694, 10.208, 7.705], [1.574, 3.227, 7.713], [4.73, 3.219, 7.725], [4.696, 8.316, 7.732], [1.563, 8.315, 7.741], [0.036, 5.69, 8.591], [3.183, 5.701, 8.61], [6.262, 0.6, 8.598], [3.12, 0.593, 8.608], [3.139, 2.556, 8.611], [0.016, 2.555, 8.637], [6.27, 7.651, 8.646], [3.133, 7.658, 8.684], [0.121, 5.121, 10.381], [3.24, 5.136, 10.42], [6.209, 10.196, 10.392], [3.052, 10.199, 10.407], [3.146, 3.245, 10.411], [6.217, 8.331, 10.447], [0.031, 3.23, 10.481], [3.093, 8.326, 10.528], [1.677, 5.716, 11.266], [4.703, 2.581, 11.272], [4.644, 0.586, 11.289], [1.464, 0.612, 11.248], [4.864, 5.689, 11.29], [1.619, 2.64, 11.479], [1.463, 7.752, 11.494], [4.694, 7.791, 11.553], [1.937, 5.814, 13.118], [4.238, 2.624, 13.162], [5.468, 5.706, 13.232], [4.122, 0.535, 13.308], [1.211, 0.623, 13.3], [2.572, 9.367, 13.709], [3.62, 5.696, 13.833], [0.836, 4.376, 13.816], [2.479, 2.965, 14.243], [0.892, 8.084, 14.358], [5.683, 2.963, 14.496], [3.918, 7.955, 14.444], [5.646, 10.134, 15.567], [0.901, 5.17, 15.81], [2.515, 10.158, 15.795], [4.053, 5.049, 15.741], [4.079, 2.019, 16.725], [0.946, 2.005, 16.7], [5.609, 7.141, 16.738], [2.468, 7.16, 16.8], [0.894, 9.186, 17.875], [4.077, 9.162, 17.86], [5.635, 4.028, 17.866], [2.471, 4.063, 17.897], [5.628, 1.043, 18.939], [2.493, 1.037, 18.906], [4.052, 6.116, 18.964], [0.897, 6.113, 18.926], [4.059, 3.088, 20.078], [0.913, 3.086, 20.076], [2.477, 8.197, 20.109], [5.632, 8.193, 20.09], [2.468, 5.131, 21.178], [5.644, 5.143, 21.17], [0.926, 0.107, 21.153], [4.056, 0.103, 21.161]]}}, {"contact_face": "(310)", "contact_strains_percent": [-2.5, -4.8], "area_angstrom2": 64.1, "formula": "Al36Ga34N77Ta49", "electron_barrier_eV": 1.47, "hole_barrier_eV": 2.72, "interface_energy_J_per_m2": 0.37, "rough_electron_barrier_at_the_opposite_face_eV": 1.27, "k_mesh": [4, 4, 1], "largest_force_eV_per_angstrom": 0.065, "relaxation_settled": true, "thickest_mixed_layer_angstrom": 1.4, "contact_atoms": 49, "contact_atoms_over_3.6_angstrom_from_the_semiconductors": 27, "structure_from_the_learned_potential": {"lattice_angstrom": [[6.291, 0.0, 0.0], [0.0, 10.195, 0.0], [1.581, -4.135, 38.28]], "species": ["Ta", "Ta", "Ta", "Ta", "Ta", "Ta", "Ta", "Ta", "Ta", "Ta", "Ta", "Ta", "Ta", "N", "Ta", "Ta", "Ta", "Ga", "N", "N", "N", "N", "Ga", "Ta", "N", "N", "Al", "Al", "Al", "Al", "N", "N", "Ga", "Ga", "N", "N", "N", "N", "Ga", "Ga", "N", "N", "Al", "Al", "Al", "Al", "N", "N", "N", "N", "N", "N", "Ga", "Ga", "Ga", "Ga", "Al", "N", "Al", "N", "Al", "N", "Al", "N", "Ga", "N", "Ga", "N", "Ga", "N", "Ga", "N", "Al", "N", "Al", "N", "Al", "N", "Al", "N", "Ga", "N", "Ga", "N", "Ga", "N", "Ga", "N", "Al", "N", "Al", "N", "Al", "N", "Al", "N", "Ga", "N", "Ga", "N", "Ga", "N", "Ga", "N", "Al", "N", "Al", "N", "Al", "N", "Al", "N", "Ga", "N", "Ga", "N", "Ga", "N", "Ga", "N", "Al", "N", "Al", "N", "Al", "N", "Al", "N", "Ga", "N", "Ga", "N", "Ga", "N", "Ga", "N", "Al", "Al", "Al", "Al", "N", "N", "N", "N", "N", "N", "Ga", "Ga", "N", "N", "Ga", "Ga", "Al", "Al", "N", "N", "Al", "Al", "N", "N", "N", "N", "N", "Ta", "Ta", "Ta", "Ta", "N", "Ta", "Ta", "Ta", "Ta", "Ta", "Ta", "Ta", "Ta", "Ta", "Ta", "Ta", "Ta", "Ta", "Ta", "Ta", "Ta", "Ta", "Ta", "Ta", "Ta", "Ta", "Ta", "Ta", "Ta", "Ta", "Ta", "Ta", "Ta"], "cartesian_positions_angstrom": [[1.558, 5.068, -17.419], [4.718, 5.052, -17.415], [3.154, 10.227, -17.24], [6.257, 10.237, -17.232], [1.55, 8.256, -16.351], [3.131, 2.929, -16.294], [0.015, 2.94, -16.261], [4.7, 8.196, -16.154], [3.045, 6.167, -15.346], [0.064, 6.158, -15.321], [4.694, 0.819, -14.797], [1.575, 0.857, -14.805], [4.69, 4.12, -14.362], [1.544, 7.342, -14.338], [1.606, 4.168, -14.254], [2.973, 8.709, -13.679], [0.105, 8.704, -13.665], [4.682, 6.734, -13.434], [6.265, 0.511, -13.208], [3.264, 5.175, -13.221], [3.171, 0.495, -13.2], [6.254, 4.951, -13.197], [3.164, 2.429, -13.036], [6.281, 2.509, -12.995], [3.113, 8.36, -11.541], [0.022, 8.363, -11.525], [3.15, 5.008, -11.345], [0.011, 5.046, -11.307], [3.144, 10.226, -11.298], [0.004, 10.215, -11.273], [3.143, 3.112, -11.212], [0.0, 3.167, -11.111], [4.711, 7.677, -10.583], [1.576, 7.649, -10.574], [4.715, 5.693, -10.498], [1.588, 5.678, -10.495], [4.716, 0.559, -10.421], [1.576, 0.57, -10.417], [4.694, 2.503, -10.291], [1.595, 2.506, -10.287], [4.715, 8.284, -8.721], [1.572, 8.279, -8.719], [4.718, 5.122, -8.616], [1.578, 5.12, -8.617], [1.574, 10.162, -8.594], [4.718, 10.165, -8.592], [4.71, 3.224, -8.549], [1.58, 3.225, -8.546], [0.001, 5.684, -7.738], [3.147, 5.687, -7.733], [0.0, 0.569, -7.72], [3.145, 0.567, -7.717], [6.29, 7.64, -7.76], [3.145, 7.641, -7.757], [6.291, 2.543, -7.667], [3.145, 2.539, -7.653], [3.146, -0.003, -5.885], [3.145, 8.301, -5.937], [3.146, 5.115, -5.891], [3.145, 3.221, -5.879], [0.001, -0.001, -5.887], [-0.001, 8.301, -5.94], [0.001, 5.114, -5.894], [-0.0, 3.22, -5.886], [1.573, 7.647, -4.994], [1.573, 5.681, -4.994], [1.573, 2.55, -4.994], [1.573, 0.584, -4.994], [4.718, 7.647, -4.994], [4.718, 5.681, -4.994], [4.718, 2.55, -4.994], [4.718, 0.584, -4.994], [4.718, 0.012, -3.178], [4.718, 8.314, -3.178], [4.718, 5.109, -3.178], [4.718, 3.217, -3.178], [1.573, 0.012, -3.178], [1.573, 8.314, -3.178], [1.573, 5.109, -3.178], [1.573, 3.217, -3.178], [3.145, 7.647, -2.27], [3.145, 5.681, -2.27], [3.145, 2.55, -2.27], [3.145, 0.584, -2.27], [0.0, 7.647, -2.27], [0.0, 5.681, -2.27], [0.0, 2.55, -2.27], [0.0, 0.584, -2.27], [0.0, 0.012, -0.454], [0.0, 8.314, -0.454], [0.0, 5.109, -0.454], [0.0, 3.217, -0.454], [3.145, 0.012, -0.454], [3.145, 8.314, -0.454], [3.145, 5.109, -0.454], [3.145, 3.217, -0.454], [4.718, 7.647, 0.454], [4.718, 5.681, 0.454], [4.718, 2.55, 0.454], [4.718, 0.584, 0.454], [1.573, 7.647, 0.454], [1.573, 5.681, 0.454], [1.573, 2.55, 0.454], [1.573, 0.584, 0.454], [1.573, 0.012, 2.27], [1.573, 8.314, 2.27], [1.573, 5.109, 2.27], [1.573, 3.217, 2.27], [4.718, 0.012, 2.27], [4.718, 8.314, 2.27], [4.718, 5.109, 2.27], [4.718, 3.217, 2.27], [0.0, 7.647, 3.178], [0.0, 5.681, 3.178], [0.0, 2.55, 3.178], [0.0, 0.584, 3.178], [3.145, 7.647, 3.178], [3.145, 5.681, 3.178], [3.145, 2.55, 3.178], [3.145, 0.584, 3.178], [3.145, 0.012, 4.994], [3.145, 8.314, 4.994], [3.145, 5.109, 4.994], [3.145, 3.217, 4.994], [0.0, 0.012, 4.994], [0.0, 8.314, 4.994], [0.0, 5.109, 4.994], [0.0, 3.217, 4.994], [1.573, 7.649, 5.891], [1.572, 5.684, 5.916], [1.573, 2.556, 5.898], [1.572, 0.591, 5.904], [4.718, 7.648, 5.884], [4.718, 5.683, 5.913], [4.718, 2.554, 5.895], [4.718, 0.591, 5.904], [1.574, 10.2, 7.689], [4.719, 10.202, 7.692], [4.718, 5.106, 7.71], [1.573, 5.107, 7.715], [4.718, 8.311, 7.706], [1.573, 8.309, 7.726], [4.718, 3.219, 7.738], [1.572, 3.218, 7.743], [3.146, 0.62, 8.6], [6.291, 0.62, 8.599], [6.283, 7.638, 8.609], [3.154, 7.64, 8.61], [6.289, 5.666, 8.647], [3.146, 5.668, 8.646], [3.148, 2.57, 8.639], [6.288, 2.57, 8.64], [0.015, 10.224, 10.356], [3.14, 10.23, 10.359], [6.24, 8.393, 10.358], [3.205, 8.397, 10.361], [3.168, 5.092, 10.433], [6.266, 5.092, 10.436], [3.16, 3.19, 10.508], [6.273, 3.188, 10.51], [4.714, 5.835, 11.349], [1.571, 0.662, 11.359], [1.57, 5.81, 11.393], [1.577, 2.624, 11.759], [4.72, 2.404, 11.806], [3.104, 7.474, 11.992], [0.04, 7.476, 11.994], [1.57, 8.746, 12.694], [3.03, 0.131, 13.115], [0.099, 0.129, 13.114], [4.713, 5.187, 13.351], [1.568, 5.172, 13.44], [3.155, 3.064, 14.242], [6.274, 3.063, 14.241], [4.713, 8.241, 14.326], [1.566, 8.109, 14.626], [4.716, 1.012, 15.354], [1.57, 1.012, 15.397], [3.174, 6.101, 15.54], [6.255, 6.103, 15.536], [1.568, 4.033, 16.537], [4.717, 4.036, 16.54], [3.176, 9.194, 16.567], [6.254, 9.192, 16.567], [3.146, 2.004, 17.615], [6.288, 1.997, 17.617], [4.714, 7.103, 17.702], [1.57, 7.115, 17.662], [4.716, 10.146, 18.735], [1.577, 10.147, 18.728], [6.289, 5.072, 18.785], [3.141, 5.06, 18.806], [6.294, 8.09, 19.838], [3.146, 8.083, 19.844], [1.549, 3.024, 19.828], [4.735, 3.027, 19.83]]}, "structure_relaxed_in_r2scan": {"lattice_angstrom": [[6.291, 0.0, 0.0], [0.0, 10.195, 0.0], [1.575, -4.124, 38.324]], "species": ["Ta", "Ta", "Ta", "Ta", "Ta", "Ta", "Ta", "Ta", "Ta", "Ta", "Ta", "Ta", "Ta", "N", "Ta", "Ta", "Ta", "Ga", "N", "N", "N", "N", "Ga", "Ta", "N", "N", "Al", "Al", "Al", "Al", "N", "N", "Ga", "Ga", "N", "N", "N", "N", "Ga", "Ga", "N", "N", "Al", "Al", "Al", "Al", "N", "N", "N", "N", "N", "N", "Ga", "Ga", "Ga", "Ga", "Al", "N", "Al", "N", "Al", "N", "Al", "N", "Ga", "N", "Ga", "N", "Ga", "N", "Ga", "N", "Al", "N", "Al", "N", "Al", "N", "Al", "N", "Ga", "N", "Ga", "N", "Ga", "N", "Ga", "N", "Al", "N", "Al", "N", "Al", "N", "Al", "N", "Ga", "N", "Ga", "N", "Ga", "N", "Ga", "N", "Al", "N", "Al", "N", "Al", "N", "Al", "N", "Ga", "N", "Ga", "N", "Ga", "N", "Ga", "N", "Al", "N", "Al", "N", "Al", "N", "Al", "N", "Ga", "N", "Ga", "N", "Ga", "N", "Ga", "N", "Al", "Al", "Al", "Al", "N", "N", "N", "N", "N", "N", "Ga", "Ga", "N", "N", "Ga", "Ga", "Al", "Al", "N", "N", "Al", "Al", "N", "N", "N", "N", "N", "Ta", "Ta", "Ta", "Ta", "N", "Ta", "Ta", "Ta", "Ta", "Ta", "Ta", "Ta", "Ta", "Ta", "Ta", "Ta", "Ta", "Ta", "Ta", "Ta", "Ta", "Ta", "Ta", "Ta", "Ta", "Ta", "Ta", "Ta", "Ta", "Ta", "Ta", "Ta", "Ta"], "cartesian_positions_angstrom": [[1.549, 5.096, -17.474], [4.711, 5.079, -17.447], [3.154, 10.254, -17.242], [6.23, 10.258, -17.234], [1.534, 8.314, -16.421], [3.14, 2.942, -16.32], [0.011, 2.944, -16.245], [4.684, 8.232, -16.21], [3.022, 6.21, -15.388], [0.061, 6.213, -15.37], [4.698, 0.893, -14.793], [1.556, 0.863, -14.817], [4.692, 4.149, -14.376], [1.532, 7.396, -14.381], [1.609, 4.202, -14.306], [2.972, 8.707, -13.718], [0.073, 8.704, -13.721], [4.662, 6.74, -13.453], [6.283, 0.505, -13.185], [3.26, 5.256, -13.245], [3.155, 0.492, -13.203], [6.287, 4.935, -13.2], [3.125, 2.45, -13.059], [6.32, 2.519, -13.025], [3.116, 8.378, -11.516], [0.005, 8.374, -11.495], [3.148, 5.035, -11.379], [0.01, 5.053, -11.325], [3.142, 10.234, -11.305], [0.006, 10.218, -11.282], [3.15, 3.141, -11.209], [-0.0, 3.175, -11.108], [4.707, 7.682, -10.588], [1.568, 7.661, -10.591], [4.715, 5.699, -10.485], [1.587, 5.69, -10.487], [4.716, 0.575, -10.409], [1.577, 0.587, -10.405], [4.697, 2.516, -10.307], [1.599, 2.523, -10.305], [4.714, 8.291, -8.702], [1.571, 8.287, -8.704], [4.717, 5.13, -8.636], [1.578, 5.129, -8.638], [1.574, 10.173, -8.608], [4.716, 10.175, -8.606], [4.712, 3.231, -8.54], [1.581, 3.232, -8.538], [0.002, 5.689, -7.732], [3.147, 5.692, -7.726], [0.0, 0.578, -7.713], [3.145, 0.576, -7.708], [6.289, 7.645, -7.765], [3.143, 7.645, -7.762], [6.292, 2.551, -7.677], [3.146, 2.547, -7.662], [3.145, -0.001, -5.895], [3.145, 8.302, -5.926], [3.146, 5.116, -5.904], [3.146, 3.221, -5.871], [0.0, 0.001, -5.898], [-0.0, 8.302, -5.928], [0.0, 5.115, -5.907], [0.0, 3.219, -5.878], [1.573, 7.647, -4.994], [1.573, 5.681, -4.994], [1.573, 2.55, -4.994], [1.573, 0.584, -4.994], [4.718, 7.647, -4.994], [4.718, 5.681, -4.994], [4.718, 2.55, -4.994], [4.718, 0.584, -4.994], [4.718, 0.012, -3.178], [4.718, 8.314, -3.178], [4.718, 5.109, -3.178], [4.718, 3.217, -3.178], [1.573, 0.012, -3.178], [1.573, 8.314, -3.178], [1.573, 5.109, -3.178], [1.573, 3.217, -3.178], [3.145, 7.647, -2.27], [3.145, 5.681, -2.27], [3.145, 2.55, -2.27], [3.145, 0.584, -2.27], [0.0, 7.647, -2.27], [0.0, 5.681, -2.27], [0.0, 2.55, -2.27], [0.0, 0.584, -2.27], [0.0, 0.012, -0.454], [0.0, 8.314, -0.454], [0.0, 5.109, -0.454], [0.0, 3.217, -0.454], [3.145, 0.012, -0.454], [3.145, 8.314, -0.454], [3.145, 5.109, -0.454], [3.145, 3.217, -0.454], [4.718, 7.647, 0.454], [4.718, 5.681, 0.454], [4.718, 2.55, 0.454], [4.718, 0.584, 0.454], [1.573, 7.647, 0.454], [1.573, 5.681, 0.454], [1.573, 2.55, 0.454], [1.573, 0.584, 0.454], [1.573, 0.012, 2.27], [1.573, 8.314, 2.27], [1.573, 5.109, 2.27], [1.573, 3.217, 2.27], [4.718, 0.012, 2.27], [4.718, 8.314, 2.27], [4.718, 5.109, 2.27], [4.718, 3.217, 2.27], [0.0, 7.647, 3.178], [0.0, 5.681, 3.178], [0.0, 2.55, 3.178], [0.0, 0.584, 3.178], [3.145, 7.647, 3.178], [3.145, 5.681, 3.178], [3.145, 2.55, 3.178], [3.145, 0.584, 3.178], [3.145, 0.012, 4.994], [3.145, 8.314, 4.994], [3.145, 5.109, 4.994], [3.145, 3.217, 4.994], [0.0, 0.012, 4.994], [0.0, 8.314, 4.994], [0.0, 5.109, 4.994], [0.0, 3.217, 4.994], [1.572, 7.65, 5.904], [1.573, 5.687, 5.902], [1.573, 2.554, 5.91], [1.573, 0.59, 5.901], [4.718, 7.646, 5.89], [4.718, 5.683, 5.902], [4.718, 2.555, 5.91], [4.718, 0.593, 5.899], [1.574, 10.203, 7.71], [4.718, 10.206, 7.708], [4.718, 5.11, 7.718], [1.572, 5.113, 7.715], [4.718, 8.312, 7.685], [1.572, 8.308, 7.72], [4.718, 3.222, 7.73], [1.573, 3.224, 7.727], [3.146, 0.623, 8.606], [6.293, 0.623, 8.602], [6.275, 7.645, 8.626], [3.16, 7.645, 8.623], [6.293, 5.676, 8.63], [3.143, 5.677, 8.63], [3.144, 2.578, 8.656], [6.292, 2.579, 8.656], [0.001, 10.242, 10.388], [3.152, 10.245, 10.397], [6.199, 8.403, 10.35], [3.239, 8.405, 10.347], [3.158, 5.088, 10.434], [6.277, 5.089, 10.435], [3.145, 3.204, 10.494], [6.291, 3.204, 10.495], [4.716, 5.781, 11.334], [1.572, 0.627, 11.409], [1.574, 5.848, 11.407], [1.576, 2.59, 11.786], [4.722, 2.379, 11.834], [3.127, 7.498, 12.004], [0.018, 7.497, 12.016], [1.571, 8.689, 12.665], [3.044, 0.134, 13.113], [0.086, 0.147, 13.1], [4.721, 5.118, 13.32], [1.571, 5.119, 13.428], [3.155, 3.063, 14.271], [6.279, 3.052, 14.266], [4.718, 8.245, 14.347], [1.558, 8.212, 14.653], [4.718, 1.026, 15.356], [1.577, 1.049, 15.376], [3.161, 6.124, 15.481], [6.262, 6.133, 15.473], [1.566, 4.099, 16.508], [4.708, 4.074, 16.514], [3.182, 9.222, 16.592], [6.248, 9.23, 16.612], [3.131, 2.03, 17.585], [6.288, 2.046, 17.606], [4.704, 7.113, 17.67], [1.565, 7.137, 17.652], [4.714, 10.162, 18.753], [1.566, 10.164, 18.763], [6.274, 5.09, 18.794], [3.124, 5.091, 18.798], [6.303, 8.109, 19.868], [3.117, 8.082, 19.876], [1.542, 3.062, 19.814], [4.711, 3.067, 19.793]]}}, {"contact_face": "(110)", "contact_strains_percent": [5.2, -1.3], "area_angstrom2": 64.1, "formula": "Al36Ga33N75Ta48", "electron_barrier_eV": 1.2, "hole_barrier_eV": 2.99, "interface_energy_J_per_m2": 0.42, "rough_electron_barrier_at_the_opposite_face_eV": 1.25, "k_mesh": [4, 4, 1], "largest_force_eV_per_angstrom": 0.115, "relaxation_settled": true, "thickest_mixed_layer_angstrom": 0.0, "contact_atoms": 48, "contact_atoms_over_3.6_angstrom_from_the_semiconductors": 31, "structure_from_the_learned_potential": {"lattice_angstrom": [[3.145, 5.098, 0.0], [-9.436, 5.098, 0.0], [-1.693, -1.501, 38.123]], "species": ["Ta", "Ta", "Ta", "Ta", "Ta", "Ta", "Ta", "Ta", "Ta", "Ta", "Ta", "Ta", "Ta", "Ta", "Ta", "Ta", "N", "N", "N", "N", "Ga", "N", "N", "N", "Al", "Al", "Al", "N", "Al", "Ga", "Ga", "N", "Ga", "N", "N", "N", "Ga", "N", "N", "N", "Al", "Al", "N", "Al", "Al", "N", "N", "N", "N", "Ga", "Ga", "Ga", "Ga", "Al", "N", "Al", "N", "Al", "N", "Al", "N", "Ga", "N", "Ga", "N", "Ga", "N", "Ga", "N", "Al", "N", "Al", "N", "Al", "N", "Al", "N", "Ga", "N", "Ga", "N", "Ga", "N", "Ga", "N", "Al", "N", "Al", "N", "Al", "N", "Al", "N", "Ga", "N", "Ga", "N", "Ga", "N", "Ga", "N", "Al", "N", "Al", "N", "Al", "N", "Al", "N", "Ga", "N", "Ga", "N", "Ga", "N", "Ga", "N", "Al", "N", "Al", "N", "Al", "N", "Al", "N", "Ga", "N", "Ga", "N", "Ga", "N", "Ga", "N", "Al", "Al", "Al", "Al", "N", "N", "N", "N", "N", "N", "N", "N", "Ga", "Ga", "Ga", "Ga", "Al", "Al", "Al", "Al", "N", "N", "N", "N", "N", "N", "N", "Ta", "Ta", "Ta", "Ta", "Ta", "Ta", "Ta", "Ta", "Ta", "Ta", "Ta", "Ta", "Ta", "Ta", "Ta", "Ta", "Ta", "Ta", "Ta", "Ta", "Ta", "Ta", "Ta", "Ta", "Ta", "Ta", "Ta", "Ta", "Ta", "Ta", "Ta", "Ta"], "cartesian_positions_angstrom": [[-7.066, 4.22, -16.963], [-2.947, 5.89, -16.723], [-0.156, 5.113, -16.576], [2.763, 4.527, -16.591], [-5.77, 6.669, -16.753], [-4.463, 3.279, -16.44], [0.967, 2.126, -16.399], [-1.786, 2.616, -16.237], [-4.147, 7.784, -14.996], [-1.659, 5.581, -14.234], [-7.989, 5.346, -14.335], [-4.851, 5.285, -14.273], [1.492, 5.408, -14.285], [-6.548, 7.873, -13.574], [-2.966, 2.887, -13.398], [-0.071, 2.829, -13.438], [-3.257, 4.964, -13.099], [-0.043, 5.825, -13.011], [-6.431, 5.869, -13.08], [-0.061, 0.793, -13.051], [-2.541, 7.958, -13.105], [-6.287, 8.335, -11.543], [-3.133, 3.1, -11.297], [-0.018, 3.243, -11.429], [-6.312, 5.164, -11.307], [-0.008, 0.038, -11.322], [-3.173, 4.99, -11.232], [-3.087, 8.38, -11.302], [-0.018, 5.15, -11.268], [-4.708, 7.664, -10.535], [-7.849, 7.669, -10.508], [-4.722, 5.705, -10.442], [-1.541, 2.508, -10.418], [-7.883, 5.708, -10.429], [-1.614, 5.649, -10.401], [1.581, 5.655, -10.4], [-1.58, 7.602, -10.376], [-4.728, 8.306, -8.695], [1.576, 3.199, -8.682], [-1.56, 3.195, -8.628], [-4.726, 5.116, -8.599], [-7.869, 5.104, -8.61], [-4.712, 3.219, -8.606], [-1.58, 5.084, -8.572], [1.578, 5.088, -8.584], [-6.299, 5.68, -7.722], [0.0, 5.672, -7.713], [-3.153, 5.683, -7.713], [0.003, 0.574, -7.71], [-6.287, 7.643, -7.738], [-3.162, 7.652, -7.721], [0.016, 2.535, -7.715], [-3.141, 2.54, -7.699], [-3.148, 5.109, -5.885], [-3.143, 3.215, -5.905], [0.001, 5.103, -5.883], [0.004, 3.21, -5.915], [-6.292, 5.108, -5.89], [-3.151, 8.312, -5.916], [0.002, 0.004, -5.886], [-6.291, 8.305, -5.926], [-4.718, 2.55, -4.994], [-1.573, 5.681, -4.994], [-1.573, 2.55, -4.994], [1.573, 5.681, -4.994], [-4.718, 7.647, -4.994], [-4.718, 5.681, -4.994], [1.573, 2.55, -4.994], [-7.864, 5.681, -4.994], [-1.573, 5.109, -3.178], [-1.573, 3.217, -3.178], [1.573, 5.109, -3.178], [1.573, 3.217, -3.178], [-4.718, 5.109, -3.178], [-4.718, 3.217, -3.178], [-7.864, 5.109, -3.178], [-4.718, 8.314, -3.178], [-3.145, 2.55, -2.27], [0.0, 5.681, -2.27], [0.0, 2.55, -2.27], [0.0, 0.584, -2.27], [-3.145, 7.647, -2.27], [-3.145, 5.681, -2.27], [-6.291, 7.647, -2.27], [-6.291, 5.681, -2.27], [0.0, 5.109, -0.454], [0.0, 3.217, -0.454], [0.0, 0.012, -0.454], [-6.291, 8.314, -0.454], [-3.145, 5.109, -0.454], [-3.145, 3.217, -0.454], [-6.291, 5.109, -0.454], [-3.145, 8.314, -0.454], [-1.573, 2.55, 0.454], [1.573, 5.681, 0.454], [1.573, 2.55, 0.454], [-7.864, 5.681, 0.454], [-4.718, 2.55, 0.454], [-1.573, 5.681, 0.454], [-4.718, 7.647, 0.454], [-4.718, 5.681, 0.454], [1.573, 5.109, 2.27], [1.573, 3.217, 2.27], [-7.864, 5.109, 2.27], [-4.718, 8.314, 2.27], [-1.573, 5.109, 2.27], [-1.573, 3.217, 2.27], [-4.718, 5.109, 2.27], [-4.718, 3.217, 2.27], [0.0, 2.55, 3.178], [0.0, 0.584, 3.178], [-6.291, 7.647, 3.178], [-6.291, 5.681, 3.178], [-3.145, 2.55, 3.178], [0.0, 5.681, 3.178], [-3.145, 7.647, 3.178], [-3.145, 5.681, 3.178], [0.0, 0.012, 4.994], [-6.291, 8.314, 4.994], [-6.291, 5.109, 4.994], [-3.145, 8.314, 4.994], [0.0, 5.109, 4.994], [0.0, 3.217, 4.994], [-3.145, 5.109, 4.994], [-3.145, 3.217, 4.994], [1.572, 2.556, 5.92], [-7.864, 5.689, 5.883], [-4.716, 7.658, 5.92], [-4.719, 5.693, 5.868], [-1.575, 2.559, 5.923], [1.573, 5.691, 5.875], [-4.718, 2.562, 5.925], [-1.572, 5.692, 5.864], [-1.574, 5.113, 7.616], [1.566, 5.109, 7.63], [-4.708, 5.117, 7.623], [-7.857, 5.107, 7.647], [-4.712, 8.318, 7.815], [1.564, 3.218, 7.826], [-4.713, 3.227, 7.824], [-1.581, 3.218, 7.831], [-3.136, 5.722, 8.459], [-0.007, 5.706, 8.475], [-6.285, 5.718, 8.48], [-0.001, 0.606, 8.49], [-6.28, 7.657, 8.744], [-0.012, 2.54, 8.764], [-3.143, 7.676, 8.778], [-3.155, 2.558, 8.793], [-0.059, 4.999, 10.131], [-3.114, 5.065, 10.135], [-6.363, 10.122, 10.166], [-6.153, 5.11, 10.18], [-6.298, 8.334, 10.684], [-0.067, 3.202, 10.757], [-3.097, 8.422, 10.728], [-3.166, 3.288, 10.773], [-4.596, 5.847, 10.969], [-1.578, 5.706, 11.002], [1.463, 5.666, 11.015], [-7.796, 4.314, 12.104], [1.462, 3.843, 12.196], [-3.07, 6.814, 12.217], [-0.209, 1.455, 12.247], [-6.06, 6.845, 12.221], [-0.091, 6.626, 12.256], [-1.645, 3.976, 12.292], [-4.648, 4.141, 12.297], [-6.326, 9.268, 14.511], [-7.864, 6.717, 14.531], [-3.636, 8.409, 14.563], [0.358, 4.887, 14.604], [-2.444, 5.347, 14.658], [-3.995, 2.802, 14.655], [-1.202, 2.325, 14.656], [-5.19, 5.842, 14.65], [0.937, 3.223, 16.871], [-0.647, 0.668, 16.879], [-0.255, 6.335, 16.986], [-3.019, 6.908, 16.935], [-5.771, 7.599, 16.82], [-1.825, 3.794, 16.987], [-4.599, 4.346, 16.949], [-7.362, 5.039, 16.807], [0.301, 4.74, 19.307], [-1.227, 2.159, 19.29], [-3.976, 2.735, 19.33], [-3.576, 8.546, 19.16], [-6.382, 9.308, 19.11], [-2.434, 5.352, 19.333], [-5.182, 5.981, 19.103], [-7.921, 6.727, 19.11]]}, "structure_relaxed_in_r2scan": {"lattice_angstrom": [[3.145, 5.098, 0.0], [-9.436, 5.098, 0.0], [-1.785, -1.568, 38.079]], "species": ["Ta", "Ta", "Ta", "Ta", "Ta", "Ta", "Ta", "Ta", "Ta", "Ta", "Ta", "Ta", "Ta", "Ta", "Ta", "Ta", "N", "N", "N", "N", "Ga", "N", "N", "N", "Al", "Al", "Al", "N", "Al", "Ga", "Ga", "N", "Ga", "N", "N", "N", "Ga", "N", "N", "N", "Al", "Al", "N", "Al", "Al", "N", "N", "N", "N", "Ga", "Ga", "Ga", "Ga", "Al", "N", "Al", "N", "Al", "N", "Al", "N", "Ga", "N", "Ga", "N", "Ga", "N", "Ga", "N", "Al", "N", "Al", "N", "Al", "N", "Al", "N", "Ga", "N", "Ga", "N", "Ga", "N", "Ga", "N", "Al", "N", "Al", "N", "Al", "N", "Al", "N", "Ga", "N", "Ga", "N", "Ga", "N", "Ga", "N", "Al", "N", "Al", "N", "Al", "N", "Al", "N", "Ga", "N", "Ga", "N", "Ga", "N", "Ga", "N", "Al", "N", "Al", "N", "Al", "N", "Al", "N", "Ga", "N", "Ga", "N", "Ga", "N", "Ga", "N", "Al", "Al", "Al", "Al", "N", "N", "N", "N", "N", "N", "N", "N", "Ga", "Ga", "Ga", "Ga", "Al", "Al", "Al", "Al", "N", "N", "N", "N", "N", "N", "N", "Ta", "Ta", "Ta", "Ta", "Ta", "Ta", "Ta", "Ta", "Ta", "Ta", "Ta", "Ta", "Ta", "Ta", "Ta", "Ta", "Ta", "Ta", "Ta", "Ta", "Ta", "Ta", "Ta", "Ta", "Ta", "Ta", "Ta", "Ta", "Ta", "Ta", "Ta", "Ta"], "cartesian_positions_angstrom": [[-7.155, 4.23, -17.012], [-2.945, 5.88, -16.722], [-0.099, 5.276, -16.5], [2.711, 4.501, -16.532], [-5.826, 6.681, -16.809], [-4.453, 3.306, -16.535], [0.92, 2.13, -16.413], [-1.766, 2.756, -16.224], [-4.161, 7.767, -15.03], [-1.684, 5.552, -14.218], [-7.988, 5.337, -14.371], [-4.864, 5.275, -14.302], [1.565, 5.57, -14.244], [-6.512, 7.88, -13.573], [-2.958, 2.893, -13.408], [-0.038, 2.912, -13.454], [-3.276, 4.996, -13.106], [-0.065, 5.74, -13.021], [-6.418, 5.883, -13.09], [0.005, 0.864, -13.008], [-2.59, 7.985, -13.137], [-6.288, 8.348, -11.522], [-3.133, 3.107, -11.306], [-0.008, 3.25, -11.397], [-6.313, 5.167, -11.32], [-0.001, 0.052, -11.326], [-3.177, 5.002, -11.245], [-3.087, 8.385, -11.29], [-0.016, 5.141, -11.258], [-4.706, 7.676, -10.546], [-7.846, 7.674, -10.513], [-4.725, 5.716, -10.434], [-1.538, 2.516, -10.436], [-7.874, 5.718, -10.414], [-1.617, 5.658, -10.391], [1.583, 5.668, -10.39], [-1.58, 7.613, -10.392], [-4.727, 8.311, -8.68], [1.58, 3.205, -8.663], [-1.561, 3.199, -8.617], [-4.727, 5.12, -8.613], [-7.866, 5.11, -8.618], [-4.708, 3.221, -8.598], [-1.582, 5.09, -8.584], [1.579, 5.096, -8.595], [-6.296, 5.683, -7.712], [-0.001, 5.676, -7.705], [-3.154, 5.687, -7.705], [0.004, 0.579, -7.702], [-6.285, 7.646, -7.741], [-3.159, 7.654, -7.731], [0.017, 2.54, -7.722], [-3.139, 2.542, -7.706], [-3.149, 5.109, -5.894], [-3.142, 3.214, -5.895], [0.0, 5.103, -5.892], [0.004, 3.21, -5.906], [-6.292, 5.108, -5.899], [-3.15, 8.31, -5.908], [0.002, 0.005, -5.894], [-6.29, 8.305, -5.914], [-4.718, 2.55, -4.994], [-1.573, 5.681, -4.994], [-1.573, 2.55, -4.994], [1.573, 5.681, -4.994], [-4.718, 7.647, -4.994], [-4.718, 5.681, -4.994], [1.573, 2.55, -4.994], [-7.864, 5.681, -4.994], [-1.573, 5.109, -3.178], [-1.573, 3.217, -3.178], [1.573, 5.109, -3.178], [1.573, 3.217, -3.178], [-4.718, 5.109, -3.178], [-4.718, 3.217, -3.178], [-7.864, 5.109, -3.178], [-4.718, 8.314, -3.178], [-3.145, 2.55, -2.27], [0.0, 5.681, -2.27], [0.0, 2.55, -2.27], [0.0, 0.584, -2.27], [-3.145, 7.647, -2.27], [-3.145, 5.681, -2.27], [-6.291, 7.647, -2.27], [-6.291, 5.681, -2.27], [0.0, 5.109, -0.454], [0.0, 3.217, -0.454], [0.0, 0.012, -0.454], [-6.291, 8.314, -0.454], [-3.145, 5.109, -0.454], [-3.145, 3.217, -0.454], [-6.291, 5.109, -0.454], [-3.145, 8.314, -0.454], [-1.573, 2.55, 0.454], [1.573, 5.681, 0.454], [1.573, 2.55, 0.454], [-7.864, 5.681, 0.454], [-4.718, 2.55, 0.454], [-1.573, 5.681, 0.454], [-4.718, 7.647, 0.454], [-4.718, 5.681, 0.454], [1.573, 5.109, 2.27], [1.573, 3.217, 2.27], [-7.864, 5.109, 2.27], [-4.718, 8.314, 2.27], [-1.573, 5.109, 2.27], [-1.573, 3.217, 2.27], [-4.718, 5.109, 2.27], [-4.718, 3.217, 2.27], [0.0, 2.55, 3.178], [0.0, 0.584, 3.178], [-6.291, 7.647, 3.178], [-6.291, 5.681, 3.178], [-3.145, 2.55, 3.178], [0.0, 5.681, 3.178], [-3.145, 7.647, 3.178], [-3.145, 5.681, 3.178], [0.0, 0.012, 4.994], [-6.291, 8.314, 4.994], [-6.291, 5.109, 4.994], [-3.145, 8.314, 4.994], [0.0, 5.109, 4.994], [0.0, 3.217, 4.994], [-3.145, 5.109, 4.994], [-3.145, 3.217, 4.994], [1.572, 2.558, 5.938], [-7.864, 5.694, 5.864], [-4.714, 7.66, 5.938], [-4.718, 5.697, 5.852], [-1.575, 2.56, 5.94], [1.574, 5.695, 5.859], [-4.716, 2.564, 5.942], [-1.571, 5.698, 5.846], [-1.57, 5.124, 7.616], [1.57, 5.121, 7.635], [-4.705, 5.133, 7.63], [-7.855, 5.12, 7.648], [-4.703, 8.328, 7.798], [1.565, 3.228, 7.807], [-4.702, 3.239, 7.805], [-1.577, 3.227, 7.811], [-3.127, 5.742, 8.435], [-0.004, 5.72, 8.451], [-6.283, 5.737, 8.454], [0.002, 0.618, 8.471], [-6.279, 7.675, 8.75], [-0.01, 2.549, 8.776], [-3.128, 7.693, 8.788], [-3.148, 2.564, 8.803], [-0.05, 5.008, 10.131], [-3.104, 5.08, 10.131], [-6.337, 10.163, 10.178], [-6.195, 5.15, 10.181], [-6.289, 8.336, 10.659], [-0.061, 3.19, 10.721], [-3.055, 8.432, 10.696], [-3.141, 3.282, 10.742], [-4.592, 5.835, 10.94], [-1.562, 5.711, 10.978], [1.467, 5.645, 10.993], [-7.801, 4.26, 12.075], [1.477, 3.82, 12.166], [-3.05, 6.808, 12.212], [-0.212, 1.411, 12.304], [-6.032, 6.829, 12.223], [-0.067, 6.604, 12.277], [-1.635, 3.975, 12.273], [-4.629, 4.104, 12.253], [-6.304, 9.304, 14.436], [-7.839, 6.747, 14.483], [-3.663, 8.37, 14.562], [0.423, 4.899, 14.614], [-2.427, 5.356, 14.635], [-4.024, 2.803, 14.652], [-1.176, 2.38, 14.673], [-5.2, 5.79, 14.631], [0.894, 3.24, 16.886], [-0.696, 0.702, 16.874], [-0.291, 6.332, 17.015], [-3.099, 6.872, 16.912], [-5.844, 7.55, 16.803], [-1.862, 3.798, 17.014], [-4.685, 4.327, 16.932], [-7.44, 4.998, 16.802], [0.211, 4.761, 19.328], [-1.328, 2.192, 19.306], [-4.066, 2.715, 19.299], [-3.668, 8.466, 19.083], [-6.526, 9.289, 19.044], [-2.482, 5.345, 19.297], [-5.259, 5.924, 19.07], [-8.046, 6.687, 19.044]]}}, {"contact_face": "(100)", "contact_strains_percent": [2.8, -4.8], "area_angstrom2": 64.1, "formula": "Al36Ga36N77Ta48", "electron_barrier_eV": 1.47, "hole_barrier_eV": 2.71, "interface_energy_J_per_m2": 0.66, "rough_electron_barrier_at_the_opposite_face_eV": 1.09, "k_mesh": [4, 4, 1], "largest_force_eV_per_angstrom": 0.107, "relaxation_settled": true, "thickest_mixed_layer_angstrom": 1.6, "contact_atoms": 48, "contact_atoms_over_3.6_angstrom_from_the_semiconductors": 24, "structure_from_the_learned_potential": {"lattice_angstrom": [[6.291, 0.0, 0.0], [0.0, 10.195, 0.0], [-1.527, 3.454, 38.856]], "species": ["Ta", "Ta", "Ta", "Ta", "Ta", "Ta", "Ta", "Ta", "Ta", "Ta", "Ta", "Ta", "N", "N", "Ga", "Ga", "Ga", "Ta", "N", "N", "N", "N", "N", "N", "Al", "Al", "Al", "Al", "N", "N", "Ga", "Ga", "N", "N", "Ga", "Ga", "N", "N", "N", "N", "Al", "Al", "Al", "Al", "N", "N", "N", "N", "Ga", "Ga", "Ga", "Ga", "Al", "N", "Al", "N", "Al", "N", "Al", "N", "Ga", "N", "Ga", "N", "Ga", "N", "Ga", "N", "Al", "N", "Al", "N", "Al", "N", "Al", "N", "Ga", "N", "Ga", "N", "Ga", "N", "Ga", "N", "Al", "N", "Al", "N", "Al", "N", "Al", "N", "Ga", "N", "Ga", "N", "Ga", "N", "Ga", "N", "Al", "N", "Al", "N", "Al", "N", "Al", "N", "Ga", "N", "Ga", "N", "Ga", "N", "Ga", "N", "Al", "N", "Al", "N", "Al", "N", "Al", "N", "Ga", "N", "Ga", "N", "Ga", "N", "Ga", "N", "Al", "Al", "Al", "Al", "N", "N", "N", "N", "N", "Ga", "N", "N", "N", "Ga", "Ga", "Ga", "Al", "Al", "Al", "N", "N", "Al", "N", "N", "N", "N", "Ta", "N", "Ta", "Ta", "Ta", "N", "N", "Ta", "Ga", "Ta", "Ta", "Ta", "Ta", "Ta", "Ta", "Ta", "Ta", "Ta", "Ta", "Ta", "Ta", "Ta", "Ta", "Ta", "Ta", "Ta", "Ta", "Ta", "Ta", "Ta", "Ta", "Ta", "Ta", "Ta", "Ta", "Ta", "Ta", "Ta", "Ta"], "cartesian_positions_angstrom": [[6.289, 5.385, -16.803], [3.144, 5.362, -16.767], [3.145, 1.955, -16.522], [6.29, 8.734, -16.444], [6.292, 1.983, -16.481], [3.145, 8.738, -16.433], [1.581, 3.857, -14.917], [4.709, 3.855, -14.918], [1.568, 6.806, -14.832], [4.718, 6.804, -14.831], [1.604, 0.302, -14.657], [4.683, 0.305, -14.656], [6.292, 5.34, -14.564], [3.147, 5.348, -14.514], [0.001, 8.421, -13.359], [3.149, 8.379, -13.327], [3.143, 2.373, -13.295], [0.0, 2.368, -13.241], [3.144, 0.351, -13.127], [0.002, 0.375, -13.085], [0.0, 8.319, -11.362], [3.146, 3.145, -11.378], [3.146, 8.336, -11.352], [0.002, 3.203, -11.368], [3.146, 10.206, -11.279], [0.001, 10.176, -11.236], [3.147, 4.962, -11.174], [0.001, 5.018, -11.169], [4.711, 5.677, -10.502], [1.581, 5.677, -10.502], [1.577, 7.671, -10.5], [4.714, 7.671, -10.499], [4.718, 0.58, -10.401], [1.574, 0.58, -10.4], [4.701, 2.506, -10.418], [1.592, 2.506, -10.416], [4.718, 8.284, -8.663], [1.572, 8.284, -8.663], [4.718, 3.218, -8.643], [1.572, 3.219, -8.642], [4.717, 10.177, -8.583], [1.576, 10.177, -8.583], [1.575, 5.098, -8.575], [4.717, 5.097, -8.575], [0.0, 5.68, -7.739], [3.146, 5.68, -7.735], [0.0, 0.574, -7.713], [3.146, 0.575, -7.711], [6.291, 7.651, -7.724], [3.146, 7.651, -7.724], [6.291, 2.535, -7.706], [3.146, 2.536, -7.703], [3.146, 0.002, -5.879], [3.145, 8.304, -5.92], [3.146, 5.106, -5.88], [3.145, 3.217, -5.917], [0.001, 0.003, -5.88], [-0.0, 8.304, -5.92], [0.001, 5.106, -5.882], [-0.0, 3.216, -5.918], [1.573, 7.647, -4.994], [1.573, 5.681, -4.994], [1.573, 2.55, -4.994], [1.573, 0.584, -4.994], [4.718, 7.647, -4.994], [4.718, 5.681, -4.994], [4.718, 2.55, -4.994], [4.718, 0.584, -4.994], [4.718, 0.012, -3.178], [4.718, 8.314, -3.178], [4.718, 5.109, -3.178], [4.718, 3.217, -3.178], [1.573, 0.012, -3.178], [1.573, 8.314, -3.178], [1.573, 5.109, -3.178], [1.573, 3.217, -3.178], [3.145, 7.647, -2.27], [3.145, 5.681, -2.27], [3.145, 2.55, -2.27], [3.145, 0.584, -2.27], [0.0, 7.647, -2.27], [0.0, 5.681, -2.27], [0.0, 2.55, -2.27], [0.0, 0.584, -2.27], [0.0, 0.012, -0.454], [0.0, 8.314, -0.454], [0.0, 5.109, -0.454], [0.0, 3.217, -0.454], [3.145, 0.012, -0.454], [3.145, 8.314, -0.454], [3.145, 5.109, -0.454], [3.145, 3.217, -0.454], [4.718, 7.647, 0.454], [4.718, 5.681, 0.454], [4.718, 2.55, 0.454], [4.718, 0.584, 0.454], [1.573, 7.647, 0.454], [1.573, 5.681, 0.454], [1.573, 2.55, 0.454], [1.573, 0.584, 0.454], [1.573, 0.012, 2.27], [1.573, 8.314, 2.27], [1.573, 5.109, 2.27], [1.573, 3.217, 2.27], [4.718, 0.012, 2.27], [4.718, 8.314, 2.27], [4.718, 5.109, 2.27], [4.718, 3.217, 2.27], [0.0, 7.647, 3.178], [0.0, 5.681, 3.178], [0.0, 2.55, 3.178], [0.0, 0.584, 3.178], [3.145, 7.647, 3.178], [3.145, 5.681, 3.178], [3.145, 2.55, 3.178], [3.145, 0.584, 3.178], [3.145, 0.012, 4.994], [3.145, 8.314, 4.994], [3.145, 5.109, 4.994], [3.145, 3.217, 4.994], [0.0, 0.012, 4.994], [0.0, 8.314, 4.994], [0.0, 5.109, 4.994], [0.0, 3.217, 4.994], [1.568, 7.641, 5.898], [1.575, 5.679, 5.91], [1.578, 2.559, 5.89], [1.566, 0.592, 5.896], [4.722, 7.642, 5.897], [4.716, 5.681, 5.906], [4.713, 2.559, 5.89], [4.724, 0.592, 5.895], [4.719, 10.153, 7.668], [1.57, 10.152, 7.669], [4.711, 5.165, 7.714], [1.588, 5.161, 7.723], [1.541, 8.279, 7.738], [4.745, 8.28, 7.737], [1.581, 3.248, 7.754], [4.714, 3.252, 7.755], [3.144, 0.571, 8.488], [0.002, 2.419, 8.493], [6.289, 0.511, 8.573], [3.151, 5.807, 8.629], [6.292, 5.667, 8.641], [3.147, 2.517, 8.607], [3.142, 7.785, 8.66], [6.289, 7.663, 8.739], [6.281, 4.536, 10.147], [3.182, 5.416, 10.422], [3.152, 0.392, 10.388], [3.136, 8.726, 10.379], [6.285, 2.458, 10.461], [6.276, 0.363, 10.477], [6.276, 8.54, 10.502], [3.168, 2.276, 10.531], [1.637, 4.519, 10.904], [4.69, 4.598, 10.995], [4.622, 8.359, 11.812], [2.962, 6.781, 11.874], [1.564, 8.406, 11.828], [1.607, 2.558, 11.873], [4.7, 2.6, 11.878], [4.764, 0.341, 11.81], [1.529, 0.369, 11.809], [1.573, 5.443, 12.657], [4.98, 5.346, 12.771], [3.164, 0.318, 13.508], [0.013, 0.351, 13.526], [6.285, 7.244, 14.014], [3.251, 7.133, 14.065], [3.16, 3.677, 14.091], [0.073, 3.554, 14.132], [1.622, 8.91, 15.475], [1.615, 5.436, 15.674], [1.64, 1.9, 15.519], [4.749, 8.916, 15.484], [4.78, 5.405, 15.707], [4.733, 1.915, 15.498], [0.038, 0.326, 17.211], [0.047, 7.163, 17.26], [0.042, 3.66, 17.282], [3.182, 0.321, 17.213], [3.197, 7.148, 17.263], [3.198, 3.678, 17.293], [4.762, 2.019, 18.961], [4.765, 8.846, 18.906], [4.768, 5.385, 18.969], [1.618, 2.019, 18.954], [1.616, 8.847, 18.902], [1.617, 5.382, 18.958], [3.194, 3.694, 20.724], [3.185, 0.389, 20.612], [3.191, 7.072, 20.58], [0.042, 3.692, 20.724], [0.049, 0.389, 20.612], [0.045, 7.072, 20.581]]}, "structure_relaxed_in_r2scan": {"lattice_angstrom": [[6.291, 0.0, 0.0], [0.0, 10.195, 0.0], [-1.522, 3.248, 38.886]], "species": ["Ta", "Ta", "Ta", "Ta", "Ta", "Ta", "Ta", "Ta", "Ta", "Ta", "Ta", "Ta", "N", "N", "Ga", "Ga", "Ga", "Ta", "N", "N", "N", "N", "N", "N", "Al", "Al", "Al", "Al", "N", "N", "Ga", "Ga", "N", "N", "Ga", "Ga", "N", "N", "N", "N", "Al", "Al", "Al", "Al", "N", "N", "N", "N", "Ga", "Ga", "Ga", "Ga", "Al", "N", "Al", "N", "Al", "N", "Al", "N", "Ga", "N", "Ga", "N", "Ga", "N", "Ga", "N", "Al", "N", "Al", "N", "Al", "N", "Al", "N", "Ga", "N", "Ga", "N", "Ga", "N", "Ga", "N", "Al", "N", "Al", "N", "Al", "N", "Al", "N", "Ga", "N", "Ga", "N", "Ga", "N", "Ga", "N", "Al", "N", "Al", "N", "Al", "N", "Al", "N", "Ga", "N", "Ga", "N", "Ga", "N", "Ga", "N", "Al", "N", "Al", "N", "Al", "N", "Al", "N", "Ga", "N", "Ga", "N", "Ga", "N", "Ga", "N", "Al", "Al", "Al", "Al", "N", "N", "N", "N", "N", "Ga", "N", "N", "N", "Ga", "Ga", "Ga", "Al", "Al", "Al", "N", "N", "Al", "N", "N", "N", "N", "Ta", "N", "Ta", "Ta", "Ta", "N", "N", "Ta", "Ga", "Ta", "Ta", "Ta", "Ta", "Ta", "Ta", "Ta", "Ta", "Ta", "Ta", "Ta", "Ta", "Ta", "Ta", "Ta", "Ta", "Ta", "Ta", "Ta", "Ta", "Ta", "Ta", "Ta", "Ta", "Ta", "Ta", "Ta", "Ta", "Ta", "Ta"], "cartesian_positions_angstrom": [[6.294, 5.554, -16.965], [3.145, 5.529, -16.829], [3.148, 2.154, -16.475], [6.292, 8.955, -16.437], [6.286, 2.191, -16.436], [3.147, 8.978, -16.42], [1.538, 4.089, -14.887], [4.756, 4.093, -14.881], [1.573, 7.011, -14.903], [4.721, 7.011, -14.898], [1.596, 0.559, -14.646], [4.696, 0.558, -14.643], [6.294, 5.598, -14.838], [3.148, 5.581, -14.6], [0.0, 8.611, -13.408], [3.145, 8.566, -13.367], [3.145, 2.559, -13.291], [0.003, 2.504, -13.202], [3.145, 0.48, -13.112], [0.001, 0.487, -13.035], [0.0, 8.374, -11.372], [3.146, 3.154, -11.331], [3.146, 8.388, -11.374], [0.0, 3.174, -11.264], [3.146, 10.263, -11.268], [0.0, 10.231, -11.218], [3.147, 4.996, -11.254], [-0.004, 5.032, -11.417], [4.72, 5.683, -10.501], [1.57, 5.682, -10.507], [1.572, 7.673, -10.548], [4.719, 7.673, -10.547], [4.711, 0.606, -10.364], [1.58, 0.606, -10.364], [4.701, 2.532, -10.388], [1.59, 2.532, -10.388], [4.717, 8.286, -8.665], [1.574, 8.286, -8.666], [4.714, 3.227, -8.596], [1.576, 3.227, -8.596], [4.713, 10.18, -8.587], [1.578, 10.18, -8.587], [1.566, 5.116, -8.633], [4.724, 5.116, -8.631], [0.0, 5.686, -7.733], [3.145, 5.683, -7.736], [0.0, 0.577, -7.697], [3.145, 0.58, -7.689], [6.291, 7.649, -7.746], [3.145, 7.645, -7.745], [6.291, 2.543, -7.706], [3.145, 2.546, -7.695], [3.145, 0.001, -5.888], [3.145, 8.301, -5.913], [3.145, 5.11, -5.907], [3.145, 3.217, -5.891], [0.0, 0.002, -5.891], [0.0, 8.302, -5.914], [0.0, 5.109, -5.906], [0.0, 3.215, -5.897], [1.573, 7.647, -4.994], [1.573, 5.681, -4.994], [1.573, 2.55, -4.994], [1.573, 0.584, -4.994], [4.718, 7.647, -4.994], [4.718, 5.681, -4.994], [4.718, 2.55, -4.994], [4.718, 0.584, -4.994], [4.718, 0.012, -3.178], [4.718, 8.314, -3.178], [4.718, 5.109, -3.178], [4.718, 3.217, -3.178], [1.573, 0.012, -3.178], [1.573, 8.314, -3.178], [1.573, 5.109, -3.178], [1.573, 3.217, -3.178], [3.145, 7.647, -2.27], [3.145, 5.681, -2.27], [3.145, 2.55, -2.27], [3.145, 0.584, -2.27], [0.0, 7.647, -2.27], [0.0, 5.681, -2.27], [0.0, 2.55, -2.27], [0.0, 0.584, -2.27], [0.0, 0.012, -0.454], [0.0, 8.314, -0.454], [0.0, 5.109, -0.454], [0.0, 3.217, -0.454], [3.145, 0.012, -0.454], [3.145, 8.314, -0.454], [3.145, 5.109, -0.454], [3.145, 3.217, -0.454], [4.718, 7.647, 0.454], [4.718, 5.681, 0.454], [4.718, 2.55, 0.454], [4.718, 0.584, 0.454], [1.573, 7.647, 0.454], [1.573, 5.681, 0.454], [1.573, 2.55, 0.454], [1.573, 0.584, 0.454], [1.573, 0.012, 2.27], [1.573, 8.314, 2.27], [1.573, 5.109, 2.27], [1.573, 3.217, 2.27], [4.718, 0.012, 2.27], [4.718, 8.314, 2.27], [4.718, 5.109, 2.27], [4.718, 3.217, 2.27], [0.0, 7.647, 3.178], [0.0, 5.681, 3.178], [0.0, 2.55, 3.178], [0.0, 0.584, 3.178], [3.145, 7.647, 3.178], [3.145, 5.681, 3.178], [3.145, 2.55, 3.178], [3.145, 0.584, 3.178], [3.145, 0.012, 4.994], [3.145, 8.314, 4.994], [3.145, 5.109, 4.994], [3.145, 3.217, 4.994], [0.0, 0.012, 4.994], [0.0, 8.314, 4.994], [0.0, 5.109, 4.994], [0.0, 3.217, 4.994], [1.568, 7.64, 5.909], [1.576, 5.681, 5.898], [1.578, 2.559, 5.906], [1.566, 0.596, 5.88], [4.722, 7.641, 5.909], [4.716, 5.683, 5.895], [4.713, 2.559, 5.906], [4.724, 0.596, 5.879], [4.717, 10.163, 7.671], [1.57, 10.163, 7.674], [4.709, 5.168, 7.726], [1.589, 5.165, 7.733], [1.541, 8.289, 7.723], [4.744, 8.29, 7.723], [1.581, 3.251, 7.743], [4.712, 3.254, 7.745], [3.145, 0.581, 8.473], [0.001, 2.439, 8.518], [6.288, 0.527, 8.558], [3.152, 5.815, 8.618], [6.293, 5.68, 8.622], [3.145, 2.52, 8.618], [3.141, 7.793, 8.668], [6.288, 7.674, 8.74], [6.289, 4.596, 10.174], [3.174, 5.446, 10.443], [3.147, 0.371, 10.396], [3.132, 8.706, 10.366], [6.286, 2.475, 10.464], [6.27, 0.331, 10.474], [6.271, 8.519, 10.494], [3.152, 2.27, 10.526], [1.643, 4.544, 10.909], [4.691, 4.626, 10.991], [4.622, 8.356, 11.827], [2.958, 6.803, 11.909], [1.562, 8.403, 11.859], [1.587, 2.54, 11.861], [4.68, 2.629, 11.838], [4.752, 0.347, 11.78], [1.527, 0.368, 11.775], [1.576, 5.376, 12.723], [4.985, 5.315, 12.812], [3.154, 0.276, 13.495], [0.0, 0.347, 13.503], [6.298, 7.252, 14.066], [3.235, 7.138, 14.101], [3.178, 3.626, 14.152], [0.06, 3.489, 14.183], [1.614, 8.922, 15.501], [1.61, 5.413, 15.731], [1.627, 1.85, 15.564], [4.742, 8.916, 15.489], [4.77, 5.414, 15.756], [4.732, 1.867, 15.552], [0.043, 0.325, 17.28], [0.04, 7.15, 17.275], [0.037, 3.665, 17.294], [3.171, 0.317, 17.242], [3.189, 7.158, 17.263], [3.2, 3.67, 17.299], [4.761, 2.052, 18.996], [4.764, 8.827, 18.944], [4.766, 5.368, 19.013], [1.617, 2.038, 19.004], [1.612, 8.833, 18.931], [1.615, 5.353, 18.981], [3.2, 3.692, 20.772], [3.174, 0.405, 20.637], [3.178, 7.009, 20.585], [0.039, 3.698, 20.787], [0.067, 0.41, 20.627], [0.066, 6.998, 20.573]]}}], "notes_on_the_results": {"known_limit": "This design's search didn't favour stoichiometric faces. ", "notes": ["in cells 2 and 4 one or more of the contact's atoms have at least four N neighbours, as in their nitride, which the mixed layer's thickness can miss; the barrier is that of this reacted interface", "in cells 1, 2 and 3 the two interfaces together hold much more N than the semiconductor's formula gives, as the search could add and remove atoms; a real contact with less N to draw on could have another barrier", "the chemical potentials given are in the middle of the range that the two crystals allow; the search could add or remove atoms at those, as if from a reservoir, and the interface energy includes what that gained; had the two crystals been their only source, with pure elements left over, the same cells would give about 1.6 J/m², or less if those elements reacted in turn", "in 1 of its 4 cells the two crystals have mixed, so the interface isn't abrupt: the barrier there is that of the mixed layer found, and not of the contact's own crystal and face, and the interface energy includes the heat of that reaction, as far as this thin cell and short search let it go"]}, "run_times": ["structure search with the learned potential PET-MAD, 4 runs (192 to 202 atoms): 940 to 1,247 s each on 16 vCPUs (AMD EPYC).", "r²SCAN relaxation in our DFT code, 4 runs (192 to 202 atoms): 277 to 354 s each on 16 vCPUs (AMD EPYC).", "r²SCAN single point in our DFT code (202 atoms): 1,495 s on 16 vCPUs (AMD EPYC).", "r²SCAN single point in our DFT code, 3 runs (192 to 197 atoms): 203 to 246 s each on 16 vCPUs (AMD EPYC)."]}